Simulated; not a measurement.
{"formula": "Rb2Na(O2)4", "space_group": "C2/m", "property": "electric field gradients and quadrupole couplings", "method": {"name": "r²SCAN", "program": "dft", "known_error": "In our tests on 74 crystals, none a known magnet or with a U, 83 quadrupole couplings lay typically 10% from the measured ones, but small ones can be far off, and in four salts with nearly degenerate d orbitals Fe's Mössbauer splittings were mostly 1.6 to 3 times too large."}, "notes": ["The gradients are for atoms at rest. Vzz is the tensor's principal value of largest size. A coupling is the size of eQVzz/h, for the isotope's tabulated quadrupole moment Q (Stone, IAEA, INDC(NDS)-0833, 2021). A site's number counts its element's sites in the structure's order.", "The gradients are those of the magnetic state, whose order, uneven filling of the orbitals or slight distortion can give a site a gradient or an asymmetry that the structure's symmetry forbids. Where it makes a site's atoms differ, the largest is given. An NQR line leaves out the hyperfine field of that order, which would split it.", "The remaining notes are on the crystal's structure and ground state.", "The crystal's structure is within 0.1 Å of space group Immm.", "r²SCAN can give a metal moments that are too large, or that the real one lacks, and can choose the wrong order."], "caution": "Some of these results are doubtful; see the notes after them.", "values": {"sites": {"Rb": {"Vzz_1e21_V_per_m2": 1.58, "asymmetry": 0.51, "isotope": "87Rb", "quadrupole_coupling_size_MHz": 5.09, "highest_NQR_line_MHz": 2.65}, "Na": {"Vzz_1e21_V_per_m2": 0.55, "asymmetry": 0.62, "Vzz_axis": "at 74° to its shortest bond (to O)", "isotope": "23Na", "quadrupole_coupling_size_MHz": 1.39, "highest_NQR_line_MHz": 0.737}, "O1": {"Vzz_1e21_V_per_m2": -23.1, "asymmetry": 0.98, "isotope": "17O", "quadrupole_coupling_size_MHz": 14.3, "highest_NQR_line_MHz": 3.8}, "O2": {"Vzz_1e21_V_per_m2": 22.2, "asymmetry": 0.99, "isotope": "17O", "quadrupole_coupling_size_MHz": 13.8, "highest_NQR_line_MHz": 3.64}, "O3": {"Vzz_1e21_V_per_m2": 19.7, "asymmetry": 0.82, "isotope": "17O", "quadrupole_coupling_size_MHz": 12.2, "highest_NQR_line_MHz": 3.33}}}, "structure": {"cell": {"a": 18.295, "b": 4.653, "c": 4.594, "beta": 104.62}, "sites": [["Rb", "4i", 0.3603, 0, 0.3579], ["Na", "2a", 0, 0, 0], ["O", "4i", 0.0376, 0, 0.5384], ["O", "4i", 0.4627, 0, 0.9582], ["O", "8j", 0.193, 0.1372, 0.2012]], "relaxed_in": "r²SCAN", "starting_structure": "a calculated one from the Alexandria database"}, "ground_state": {"method": "r²SCAN", "program": "dft", "energy_above_hull_meV_per_atom": 0, "magnetic_order": "ferromagnetic", "kind_of_order_is_decided_in_this_method": false}, "notes_on_the_results": {"notes": ["At Rb, O1, O2 and O3, a coarser mesh of k-points may change the gradient by up to a quarter, or by 0.04 × 10²¹ V/m² where it is small.", "Where the asymmetry is near 1, Vzz's sign and axis say little.", "The remaining notes are on the crystal's structure and ground state.", "The crystal's relaxation moved far from the starting structure.", "The magnetic order is undecided, since the lowest states are too close to rank with confidence.", "The crystal's O₂ or O₃ groups have unpaired electrons, which r²SCAN spreads into a band. The superoxides of K, Rb and Cs are really insulators (Kováčik et al., 2012, arXiv:1206.1423), and this crystal may well be one too."]}, "run_times": {"this_property": ["r²SCAN single point with electric field gradients, 2 runs (11 atoms, spin-polarised): 40 s (504 k-points) and 1.7 min (1,024 k-points) on 16 vCPUs (Intel Xeon)."]}}